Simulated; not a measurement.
{"material": "amorphous Al₀.₆La₀.₄O₁.₅ on monolayer MoS₂", "family": "amorphous insulators on monolayer channels", "design": {"channel": "MoS2", "host": "Al", "guest": "La", "share": 0.4, "nitrogen": 0}, "what": "one cell of amorphous Al₀.₆La₀.₄O₁.₅", "formula": "Al25La17O63", "method": "Quenched from the melt with the learned potential PET-MAD, which also gave the vibrations, and relaxed with its cell in r²SCAN (our DFT code). The gap with vibrations is from one snapshot, so its difference from the gap at rest is noisy. A gap is at Γ. It passes over one filled level for every 20 anions, and up to as many empty ones that are spread over fewer than ten atoms. The optical permittivity is from r²SCAN in VASP.", "check_against_measurements": {"summary": "This method failed its check, against 20 barriers for holes by photoemission on MoS₂ and WS₂ of one or more layers. A change of insulator was 1.31 eV off (root mean square), where 0.5 was allowed and predicting no change gives 1.28. The values were 1.0 eV off, and the worst, one each of TiO₂ and ZnO, 2.5 eV. Three changes of channel on silica were 0.95 eV off, against 0.57. Six conduction edges by internal photoemission were from 0.4 eV too low to 1.4 eV too high. These figures are from before hydrogen was tethered to the anions in the melt. The channel's gap, which the barrier for electrons subtracts, is unchecked, as are the density, the permittivity and the bonds.", "properties": {}}, "caveats": ["By our own rule, a cell is partly crystallised if its cations' strongest Bragg peak is over half a perfect crystal's. Glassy ones have 0.15 to 0.4 of it, and some lie between.", "The hybrid's gaps of these glasses can miss those of real films by about 2 eV either way. Silica's is 9.9 eV against a measured 8.9 (Afanas'ev and Stesmans, 2000)."], "quench_ps": 14.7, "partly_crystallised": false, "density_g_cm3": 4.576, "optical_permittivity_zz": 3.335, "gap_ev": {"r2scan": 4.563, "hse06": 5.62, "dielectric_dependent_pbe0": 6.826, "dielectric_dependent_pbe0_with_vibrations": 6.528}, "cations": {"Al": {"anions_around": 4.16, "median_bond_angstrom": 1.765}, "La": {"anions_around": 7.353, "median_bond_angstrom": 2.544}}, "largest_force_left_ev_angstrom": 0.052, "structure_from_learned_potential": {"lattice_angstrom": [[11.368, 0.0, 0.0], [0.0, 11.368, 0.0], [0.0, 0.0, 11.368]], "sites_fractional": [["Al", 0.941, 0.3542, 0.8997], ["O", 0.3513, 0.5739, 0.0696], ["Al", 0.4053, 0.468, 0.475], ["La", 0.5009, 0.0236, 0.4181], ["Al", 0.9329, 0.7016, 0.6915], ["La", 0.9185, 0.5624, 0.4116], ["O", 0.3281, 0.6662, 0.3694], ["Al", 0.5857, 0.9894, 0.9234], ["La", 0.5333, 0.5275, 0.6978], ["O", 0.7804, 0.1663, 0.508], ["La", 0.2133, 0.5314, 0.2556], ["O", 0.9022, 0.7536, 0.8315], ["O", 0.5952, 0.8725, 0.8241], ["O", 0.7526, 0.4659, 0.3241], ["O", 0.2892, 0.7897, 0.9328], ["O", 0.1059, 0.887, 0.5748], ["O", 0.3628, 0.1184, 0.5569], ["Al", 0.3574, 0.8074, 0.321], ["O", 0.546, 0.5381, 0.4884], ["O", 0.2016, 0.4276, 0.9406], ["La", 0.6212, 0.2698, 0.8793], ["Al", 0.2659, 0.0151, 0.2001], ["O", 0.0094, 0.5915, 0.2171], ["Al", 0.0688, 0.1226, 0.7918], ["Al", 0.1246, 0.2991, 0.0299], ["O", 0.0312, 0.1862, 0.0985], ["La", 0.8838, 0.783, 0.2149], ["O", 0.2045, 0.0538, 0.8148], ["O", 0.1054, 0.4671, 0.4167], ["O", 0.3327, 0.3157, 0.7545], ["O", 0.653, 0.4901, 0.9423], ["O", 0.6307, 0.8949, 0.5656], ["La", 0.8261, 0.0422, 0.6727], ["O", 0.5753, 0.2195, 0.3336], ["Al", 0.3419, 0.2601, 0.6094], ["O", 0.6988, 0.0883, 0.8391], ["La", 0.0682, 0.8515, 0.9148], ["Al", 0.24, 0.5804, 0.9633], ["Al", 0.5021, 0.5245, 0.0104], ["O", 0.9408, 0.4559, 0.7883], ["O", 0.5609, 0.491, 0.1539], ["O", 0.4911, 0.8903, 0.0462], ["Al", 0.8805, 0.1352, 0.393], ["Al", 0.3089, 0.0869, 0.9234], ["O", 0.8192, 0.1706, 0.2548], ["Al", 0.3436, 0.8626, 0.0537], ["O", 0.0768, 0.6528, 0.6632], ["O", 0.7024, 0.3962, 0.6808], ["Al", 0.3223, 0.3378, 0.9029], ["O", 0.6314, 0.2285, 0.0989], ["O", 0.1829, 0.3241, 0.1856], ["O", 0.9325, 0.3871, 0.5548], ["O", 0.4637, 0.0913, 0.9048], ["La", 0.5866, 0.63, 0.3055], ["Al", 0.3827, 0.7182, 0.8361], ["O", 0.0156, 0.2286, 0.3796], ["O", 0.644, 0.0025, 0.2568], ["O", 0.2706, 0.2229, 0.9905], ["La", 0.1706, 0.0635, 0.5049], ["La", 0.4278, 0.2881, 0.1867], ["La", 0.6684, 0.3392, 0.4686], ["O", 0.0595, 0.2574, 0.8726], ["O", 0.1546, 0.0736, 0.2837], ["O", 0.2792, 0.8531, 0.1968], ["Al", 0.0627, 0.3361, 0.4842], ["Al", 0.602, 0.8877, 0.159], ["O", 0.4527, 0.3797, 0.965], ["O", 0.8701, 0.8253, 0.601], ["O", 0.9338, 0.9958, 0.4287], ["O", 0.3743, 0.4218, 0.3333], ["O", 0.3176, 0.5325, 0.5851], ["Al", 0.8471, 0.4524, 0.6684], ["O", 0.4119, 0.7749, 0.6945], ["Al", 0.7301, 0.7615, 0.551], ["Al", 0.9921, 0.5672, 0.0657], ["O", 0.1899, 0.2921, 0.5641], ["Al", 0.0904, 0.206, 0.2387], ["O", 0.4615, 0.3435, 0.5567], ["Al", 0.6687, 0.1504, 0.2288], ["O", 0.9595, 0.0252, 0.8499], ["O", 0.2634, 0.9978, 0.0427], ["O", 0.8424, 0.5991, 0.6162], ["La", 0.1573, 0.4664, 0.7107], ["O", 0.2886, 0.5955, 0.8149], ["O", 0.6432, 0.6968, 0.6681], ["La", 0.7544, 0.4207, 0.116], ["O", 0.3221, 0.9022, 0.437], ["O", 0.0137, 0.1286, 0.648], ["O", 0.5043, 0.8287, 0.2862], ["O", 0.9618, 0.8968, 0.0738], ["La", 0.859, 0.082, 0.0221], ["O", 0.5044, 0.6444, 0.8961], ["O", 0.7498, 0.7161, 0.4066], ["Al", 0.5583, 0.8274, 0.6861], ["O", 0.8144, 0.285, 0.9442], ["O", 0.0013, 0.7538, 0.3905], ["Al", 0.979, 0.8642, 0.4909], ["O", 0.8485, 0.6158, 0.0544], ["O", 0.6842, 0.7526, 0.1529], ["O", 0.1052, 0.645, 0.9976], ["La", 0.7146, 0.7149, 0.9341], ["O", 0.3901, 0.0915, 0.2451], ["O", 0.9938, 0.415, 0.034], ["La", 0.2449, 0.7342, 0.5593], ["O", 0.6959, 0.9532, 0.0333]]}, "structure_after_r2scan": {"lattice_angstrom": [[11.064, 0.15, 0.037], [0.15, 11.745, 0.071], [0.037, 0.071, 11.296]], "sites_fractional": [["Al", 0.9431, 0.3554, 0.908], ["O", 0.3396, 0.5692, 0.058], ["Al", 0.4133, 0.467, 0.4721], ["La", 0.5029, 0.0259, 0.4194], ["Al", 0.908, 0.6847, 0.6963], ["La", 0.9205, 0.5674, 0.4212], ["O", 0.329, 0.6728, 0.3612], ["Al", 0.6027, 0.0029, 0.9066], ["La", 0.5713, 0.5388, 0.6967], ["O", 0.7813, 0.1559, 0.5081], ["La", 0.2173, 0.5379, 0.2516], ["O", 0.8879, 0.7454, 0.8347], ["O", 0.6009, 0.8822, 0.8193], ["O", 0.7567, 0.4664, 0.3221], ["O", 0.279, 0.7988, 0.9334], ["O", 0.1021, 0.8874, 0.6046], ["O", 0.3696, 0.1209, 0.5608], ["Al", 0.3591, 0.8131, 0.3242], ["O", 0.5572, 0.5305, 0.4808], ["O", 0.1995, 0.4262, 0.9237], ["La", 0.6158, 0.2754, 0.8713], ["Al", 0.2656, 0.0141, 0.1988], ["O", 0.99, 0.6079, 0.2181], ["Al", 0.0717, 0.1249, 0.7954], ["Al", 0.1243, 0.2916, 0.0367], ["O", 0.032, 0.1843, 0.1068], ["La", 0.9034, 0.8125, 0.2409], ["O", 0.2185, 0.0704, 0.8024], ["O", 0.1016, 0.4567, 0.4026], ["O", 0.3575, 0.313, 0.7579], ["O", 0.6233, 0.4737, 0.8954], ["O", 0.625, 0.9148, 0.5656], ["La", 0.8295, 0.0385, 0.6729], ["O", 0.5768, 0.2157, 0.3364], ["Al", 0.3498, 0.26, 0.611], ["O", 0.7112, 0.0943, 0.8336], ["La", 0.0571, 0.8395, 0.9068], ["Al", 0.225, 0.5732, 0.9534], ["Al", 0.4928, 0.5263, 0.9938], ["O", 0.9497, 0.4453, 0.7885], ["O", 0.5829, 0.543, 0.1213], ["O", 0.4983, 0.8479, 0.059], ["Al", 0.8863, 0.1222, 0.3964], ["Al", 0.3146, 0.0902, 0.9208], ["O", 0.8275, 0.157, 0.2559], ["Al", 0.345, 0.8607, 0.0532], ["O", 0.0516, 0.6377, 0.6427], ["O", 0.7079, 0.3701, 0.6805], ["Al", 0.3254, 0.3352, 0.9048], ["O", 0.632, 0.2295, 0.1038], ["O", 0.1875, 0.315, 0.1909], ["O", 0.9342, 0.3881, 0.5518], ["O", 0.4723, 0.0928, 0.9044], ["La", 0.594, 0.635, 0.3028], ["Al", 0.3673, 0.7241, 0.8316], ["O", 0.0176, 0.2193, 0.389], ["O", 0.6498, 0.0037, 0.2593], ["O", 0.2722, 0.222, 0.9909], ["La", 0.1771, 0.0568, 0.523], ["La", 0.4192, 0.2771, 0.1901], ["La", 0.6741, 0.3341, 0.4666], ["O", 0.0555, 0.2491, 0.8848], ["O", 0.1538, 0.0688, 0.2899], ["O", 0.2787, 0.8592, 0.199], ["Al", 0.0648, 0.3321, 0.4805], ["Al", 0.607, 0.8921, 0.1646], ["O", 0.4462, 0.3759, 0.9888], ["O", 0.8629, 0.813, 0.6032], ["O", 0.935, 0.9802, 0.4321], ["O", 0.3848, 0.4342, 0.3232], ["O", 0.3157, 0.5346, 0.575], ["Al", 0.8489, 0.4357, 0.6736], ["O", 0.3964, 0.7943, 0.6965], ["Al", 0.7179, 0.7866, 0.5395], ["Al", 0.9767, 0.5652, 0.0693], ["O", 0.1942, 0.2951, 0.5673], ["Al", 0.0928, 0.2014, 0.2465], ["O", 0.4637, 0.3394, 0.5445], ["Al", 0.6718, 0.1476, 0.2305], ["O", 0.9682, 0.0228, 0.8514], ["O", 0.2761, 0.0008, 0.041], ["O", 0.8124, 0.5789, 0.6387], ["La", 0.1579, 0.4674, 0.7014], ["O", 0.2633, 0.6149, 0.8062], ["O", 0.6279, 0.7176, 0.646], ["La", 0.7491, 0.4164, 0.1171], ["O", 0.318, 0.9006, 0.4436], ["O", 0.0142, 0.1331, 0.6508], ["O", 0.5128, 0.8334, 0.2988], ["O", 0.9629, 0.8987, 0.0726], ["La", 0.8649, 0.0867, 0.0222], ["O", 0.4951, 0.6494, 0.8847], ["O", 0.7576, 0.7259, 0.4059], ["Al", 0.5458, 0.8419, 0.6852], ["O", 0.8118, 0.2905, 0.9488], ["O", 0.0301, 0.7518, 0.4101], ["Al", 0.9854, 0.8561, 0.5091], ["O", 0.8274, 0.5818, 0.0305], ["O", 0.7129, 0.7717, 0.1645], ["O", 0.0914, 0.6391, 0.999], ["La", 0.6967, 0.727, 0.9599], ["O", 0.3912, 0.0878, 0.2431], ["O", 0.9985, 0.4127, 0.0443], ["La", 0.2378, 0.7291, 0.5564], ["O", 0.6878, 0.9645, 0.0332]]}, "run_times": ["r²SCAN and HSE06 on the channel in our DFT code, 2 runs (3 to 12 atoms): 8 to 30 s each on 16 vCPUs (AMD EPYC, Intel Xeon).", "melt, quench and vibrations of the glass with PET-MAD, 6 runs (105 atoms): 1,071 to 1,302 s each on 4 vCPUs (Intel Xeon).", "r²SCAN relaxation of the glass in our DFT code, 6 runs (105 atoms): 210 to 512 s each on 16 vCPUs (AMD EPYC, Intel Xeon).", "levels of the glass in our DFT code, once with HSE06 and twice with dielectric-dependent PBE0, 6 runs (105 atoms): 208 to 375 s each on 16 vCPUs (AMD EPYC).", "melt and quench of the film with PET-MAD, 16 runs (132 atoms): 715 to 2,757 s each on 4 vCPUs (AMD EPYC, Intel Xeon).", "relaxation of the sheet on the film with PET-MAD and D3, 16 runs (168 atoms): 293 to 1,116 s each on 4 vCPUs (AMD EPYC, Intel Xeon).", "r²SCAN+rVV10 relaxation of the stack in our DFT code, 16 runs (168 atoms): 71 to 252 s each on 16 vCPUs (AMD EPYC, Intel Xeon)."]}